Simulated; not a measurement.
{"formula": "Sr3Ti2O6", "space_group": "Immm", "property": "plasma frequency and Fermi velocity", "method": {"name": "r²SCAN+U (U = 1.4 eV on Ti)", "program": "The DFT code and BoltzTraP2 26.3.1", "known_error": "In our tests on 28 metals, its plasma frequencies missed the measured ones by 13% in the median and were mostly too high, most of all in the magnets Fe and FeSn, at 1.7 and 2.6 times the measured."}, "notes": ["BoltzTraP2 interpolated the bands from 514 irreducible k-points. The sums over the Fermi surface are at 300 K, without spin–orbit coupling. The plasma frequency is Drude's, unscreened. All electrons are taken to have one mean free path λ, which isn't calculated. Correlations that make electrons heavier are left out.", "These figures depend on the U, and this method can leave a real Mott insulator metallic.", "These are the figures of the magnetic order that is given, and can change much with that order.", "The remaining notes are on the crystal's structure and ground state.", "r²SCAN+U can choose the wrong magnetic order, or give one to a crystal that really has none.", "A U can give moments to a compound with one d electron that really has none, as it does the metal SrVO₃, and VO₂, whose ions really pair.", "With a U, an order of the d orbitals can distort a crystal far more than it really does."], "caution": "Some of these results are doubtful; see the notes after them.", "structure": {"cell": {"a": 3.866, "b": 3.98, "c": 20.189}, "sites": [["Sr", "2a", 0, 0, 0], ["Sr", "4i", 0, 0, 0.1837], ["Ti", "4i", 0, 0, 0.4026], ["O", "4i", 0, 0, 0.3052], ["O", "4j", 0.5, 0, 0.0927], ["O", "4j", 0.5, 0, 0.4158]], "relaxed_in": "r²SCAN+U (U = 1.4 eV on Ti)", "starting_structure": "a calculated one from the Alexandria database"}, "values": {"plasma_frequency_eV": 1.5, "rms_fermi_velocity_1e5_m_per_s": 3.28, "resistivity_times_mean_free_path_1e-16_ohm_m2": 72.6, "lowest_plasma_frequency_eV": 0.24, "highest_plasma_frequency_eV": 2.58, "resistivity_times_mean_free_path_along_best_axis_1e-16_ohm_m2": 24.9, "resistivity_times_mean_free_path_along_worst_axis_1e-16_ohm_m2": null}, "ground_state": {"method": "r²SCAN+U", "program": "dft", "energy_above_hull_meV_per_atom": 64, "magnetic_order": "antiferromagnetic"}, "notes_on_the_results": {"notes": ["The plasma frequency is 2.58 eV along b, 0.25 along c and 0.24 along a, with a root mean square of 1.50.", "The resistivity times λ is 24.9 × 10⁻¹⁶ Ω m² along b, 1300 along a and 2700 along c, with a harmonic mean of 72.6. A product of over 999 isn't given as a value, since it is only rough, and the k-mesh's noise can make it far too low.", "Its free electrons move almost only along one direction. Such a metal often opens a gap by a Peierls distortion, which needs a larger cell or less symmetry than the relaxation allows.", "The remaining notes are on the crystal's structure and ground state.", "The crystal's relaxation began in space group I4/mmm with 11 atoms in the primitive cell, and didn't keep that symmetry.", "The lowest calculated mixture of competing phases rests on the fitted energy of Ti, with which that metal's compounds are usually off by 0.1 eV for each of its atoms, and seldom by over 0.3. Alloys and other metal-rich compounds of Ti are left out in r²SCAN+U, and one of them might lower the mixture.", "Against the structure on which the magnetic orders were first compared, the lowest one's relaxation strains the crystal by up to 1.7% and shifts atoms by up to 0.10 Å.", "The crystal comes out as a metal with its U, which suits insulators: a U favours moments, and an order of charges or orbitals that would open a gap can be missed."]}, "run_times": {"this_property": ["r²SCAN+U single point with band energies, 5 runs (22 atoms, 360 k-points, spin-polarised): from 31 s (bands at 69 k-points) to 81 s (bands at 320 k-points) on 16 vCPUs, summing to 4.7 min.", "BoltzTraP2, band interpolation and Boltzmann transport, 3 runs (22 atoms, 8 bands): from 3 s (69 irreducible k-points) to 4 s (514 irreducible k-points) on 4 vCPUs (Intel Xeon), summing to 11 s.", "Together these used 76 vCPU-minutes."]}}